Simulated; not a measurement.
{"formula": "In2MoO4(TeO3)2", "space_group": "P2_1/c", "property": "point defect", "of": {"defect": "Pr on In's site", "site": ["In", "4e", 0.0312, 0.2079, 0.1863]}, "method": {"name": "HSE06 supercell at one k-point, with the atoms held where r²SCAN+rVV10 left them after a search in PBEsol, and corrected for its size, with the 4f electrons of Pr held in the core, as many as Pr³⁺ has", "program": "VASP 6.6.1, with our DFT code for the band gap and the permittivities, and pydefect 0.10.1 for the correction", "known_error": "This sort of defect wasn't checked systematically, but donors' levels deeper than 0.1 eV were 0.3 eV from measured ones on average, and anion vacancies' 0.5 eV; any level at which the 4f shell of Pr gains or loses an electron is missing, and so is any charge that needs one."}, "notes": ["Charges from +2 to −2 were calculated, in a supercell of 120 atoms whose images lie 10.7 Å apart. There, at one mean-value k-point, away from Γ, VASP relaxed 16 defect structures with PBEsol, and then, with r²SCAN+rVV10, the best at each charge that the defect held. A relaxation stops, often at its first step in the second functional, once it is predicted to gain under 4 meV more in the first or 8 meV in the second, and that gain is counted. One that runs out of steps may have up to 50 meV left. The size correction (after Kumagai and Oba) uses a static permittivity of 11.9 to 19.5 by axis. Of two sites it is on the one that is lowest at a charge of 0, by 0.21 eV in PBEsol. Its other charges were started only there, and on another site its levels may differ.", "VASP then ran HSE06 on four of the defect's structures and on the perfect cell, with the atoms held. Those are the states that were stable in r²SCAN or might become so, and the hybrid hasn't tested any other charge. The valence-band top is the perfect cell's highest level, moved by r²SCAN's step from its k-point to the true top, and the gap of 3.9 eV is HSE06's by our DFT code. These values leave out spin–orbit coupling, which hardly changes the ground state's gap.", "The 4f electrons of Pr are held in the core, so any band edge, level or trapping that they would bring is left out.", "An electron that might trap itself beside it wasn't sought. This Pr has no valence electron left to give once the defect's charge is 0, so at +2 the further holes are on the host's atoms, some of which may have formed a new bond. Only the nearest neighbours are listed, so longer bonds may be left out.", "In such a compound of Mo, HSE06's gap may be too wide as well as too narrow, and the levels' depths err with it.", "The remaining notes are on the crystal's structure and ground state.", "In a wide-gap oxide of Ti, V, Nb, Ta, Mo or W, the gap in r²SCAN+rVV10 is typically 0 to 15% below the measured edge of absorption, by our tests."], "caution": "Some of these results are doubtful; see the notes after them.", "values": {"host_band_gap_eV": 3.92, "stable_charges": [2, 0], "transition_levels": [{"charges": "+2/0", "above_valence_band_eV": 1.32, "below_conduction_band_eV": 2.6}]}, "structure": {"cell": {"a": 11.97, "b": 5.342, "c": 16.881, "beta": 131.83}, "sites": [["In", "4e", 0.0312, 0.2079, 0.1863], ["In", "4e", 0.1811, 0.7408, 0.1252], ["Mo", "4e", 0.3304, 0.7303, 0.3924], ["Te", "4e", 0.1879, 0.1945, 0.4657], ["Te", "4e", 0.3923, 0.2346, 0.7649], ["O", "4e", 0.0163, 0.1044, 0.9153], ["O", "4e", 0.0824, 0.0486, 0.3256], ["O", "4e", 0.1023, 0.5926, 0.9791], ["O", "4e", 0.189, 0.5306, 0.3732], ["O", "4e", 0.2067, 0.0759, 0.7186], ["O", "4e", 0.2549, 0.5686, 0.779], ["O", "4e", 0.2757, 0.0848, 0.134], ["O", "4e", 0.393, 0.5825, 0.9989], ["O", "4e", 0.3973, 0.5571, 0.2021], ["O", "4e", 0.48, 0.5783, 0.418]], "relaxed_in": "r²SCAN+rVV10", "starting_structure": "a measured one from the Crystallography Open Database"}, "ground_state": {"method": "r²SCAN+rVV10", "program": "our DFT code", "energy_above_hull_meV_per_atom": 0, "magnetic_order": "none"}, "notes_on_the_results": {"notes": ["As the Fermi level rises through the gap, the defect's charge goes from +2 to 0. (+2/0) lies 1.32 eV above the valence-band top and 2.60 eV below the conduction-band bottom. It takes more than one electron at once (negative U), and there the charge +1 lies 0.65 eV higher. No negative state was found to be stable in the gap.", "Counting from the valence-band top, the study from r²SCAN+rVV10's energies, in the same gap, has (+2/0) at 1.34 eV.", "At a charge of 0, it has 8 O at 2.33 to 2.67 Å, where In had 7 O at 2.12 to 2.49 Å. At a charge of +2, it has 8 O at 2.36 to 2.55 Å, where In had 7 O at 2.12 to 2.49 Å, and lies 0.3 Å off the site, and one O atom has moved 1.0 Å off its site.", "At a charge of +2, HSE06 leaves a force of 1.2 eV/Å, net of any in the perfect cell, on an atom, so that state might gain up to some tenths of an eV by relaxing."]}, "run_times": {"this_property": ["Our DFT code, r²SCAN single point, 2 runs (60 atoms): 42 s (60 k-points) and 2.1 min (12 k-points) on 16 vCPUs (Intel Xeon).", "Our DFT code, r²SCAN single point with band energies, 4 runs (60 atoms): from 67 s (12 k-points, bands at 37 k-points) to 91 s (12 k-points, bands at 20 k-points) on 16 vCPUs (Intel Xeon), summing to 5.1 min.", "Our DFT code, HSE06 single point with band energies (60 atoms, 8 k-points, bands at 1 k-point): 3.9 min on 32 vCPUs (Intel Xeon).", "Our DFT code, r²SCAN DFPT Γ-point phonons, permittivity and Born charges with their ground state (60 atoms, 12 k-points, 144-point k-mesh for the field's response in a reduced basis): 2.1 h on 32 vCPUs (Intel Xeon).", "pydefect, finite-size charge corrections, 25 runs: 2 to 9 s each on 4 vCPUs (Intel Xeon), summing to 80 s.", "Its runs, timed or not, include those on the perfect crystal, and the semilocal search for the defect's structures."]}}